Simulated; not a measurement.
{"formula": "K3Mg2SnCl9", "space_group": "P-3m1", "property": "refractive index and optical absorption", "method": {"name": "r²SCAN+rVV10 by independent particles, moved to HSE06's gap, without excitons, local fields, phonons or spin–orbit coupling", "program": "dft", "known_error": "In our tests on 54 crystals with direct gaps over 1.2 eV, it missed the refractive index measured below the gap by 3% on average, while Abbe numbers were about a quarter too high, and absorption near the edge was often only half the measured."}, "notes": ["The onsets rest on HSE06's gap, which is too narrow in such halides, and leave out excitons, which lower a real edge and so take back part of that error. In our tests on five, that gap lay from 1.5 eV under the measured edge of absorption to 0.3 above it.", "The remaining notes are on the crystal's structure and ground state.", "The gap of a halide in r²SCAN+rVV10 is typically 25 to 35% too narrow, by our tests.", "With spin–orbit coupling a gap in r²SCAN+rVV10 is usually too narrow, so it needn't be nearer the real one than the gap without."], "caution": "Some of these results are doubtful; see the notes after them.", "structure": {"cell": {"a": 7.151, "c": 9.162}, "sites": [["K", "1a", 0, 0, 0], ["K", "2d", "1/3", "2/3", 0.2932], ["Mg", "2d", "1/3", "2/3", 0.8448], ["Sn", "1b", 0, 0, 0.5], ["Cl", "3e", 0.5, 0, 0], ["Cl", "6i", 0.1715, 0.8285, 0.691]], "relaxed_in": "r²SCAN+rVV10", "starting_structure": "a calculated one from the Alexandria database"}, "values": {"refractive_index_at_long_wavelengths": 1.76, "electronic_permittivity": 3.08, "refractive_index_at_589_nm": 1.8, "refractive_index_at_589_nm_by_polarisation": {"across c": 1.79, "along c": 1.82}, "birefringence_at_long_wavelengths": 0.027, "birefringence_at_589_nm": 0.028, "abbe_number": 25, "onset_of_direct_absorption_at_1_per_μm_eV": 4.51, "onset_above_band_gap_eV": 0.32, "onset_of_direct_absorption_at_10_per_μm_eV": 4.52, "direct_absorption_at_589_nm_per_μm": 0, "efficiency_of_an_ideal_solar_cell_0.5_μm_thick_by_direct_absorption_percent": 0.0}, "ground_state": {"method": "r²SCAN+rVV10", "program": "dft", "energy_above_hull_meV_per_atom": 65, "magnetic_order": "none"}, "notes_on_the_results": {"notes": ["Every transition is moved up by 0.52 eV, which makes the least direct gap 4.51 eV, as in HSE06. The band gap in HSE06 is 4.19 eV, and without phonons nothing is absorbed between the two.", "The transition across r²SCAN+rVV10's least direct gap, at M, is allowed: its Kane energy 2|p|²/m is 2.14 eV, as a mean over polarisations (3.2 across c and 0.00 along c).", "Up to 12 eV, the mean ε₂, smoothed by 0.1 eV, has 5 peaks, of which the lowest in energy and the most prominent are 2.3 at 4.7 eV, 2.0 at 5.8 eV, 1.9 at 6.3 eV and 5.2 at 9.8 eV.", "Spin–orbit coupling, which is left out, narrows the least direct gap by 0.06 eV, and may move the onsets by as much."]}, "run_times": {"this_property": ["HSE06 single point with band energies, 2 runs (15 atoms, 18 k-points): 17 s (bands at 1 k-point) and 20 s (bands at 2 k-points) on 16 vCPUs (Intel Xeon).", "r²SCAN+rVV10 single point with independent-particle optics (15 atoms, 48 k-points, 135 bands, k·p interpolation between the k-points): 67 s on 4 vCPUs (Intel Xeon).", "r²SCAN+rVV10 single point with independent-particle optics (15 atoms, 48 k-points, 1 k-point for the optics, 36 empty bands): 35 s on 4 vCPUs (Intel Xeon).", "Together these used 17 vCPU-minutes."]}}